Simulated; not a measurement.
{"formula": "Ta0.75Zr0.25Ir3", "space_group": "Pm-3m", "property": "random alloy", "of": {"alloy": "Ta1-xZrxIr3", "x": 0.25}, "method": {"name": "r²SCAN on a special quasirandom cell of 64 atoms, at 0 K and without the entropy of mixing", "program": "The DFT code, and icet 4.0 for the arrangement", "known_error": "We have no test on such alloys, and in our tests on eight alloys of two metals, the mixing energy missed the measured or fitted one by 17 meV per atom on average, and by 48 in Cu–Au."}, "notes": ["Neither end member was found to have moments, and the cell was calculated without spin.", "The cell holds only 4 Zr atoms, so it is a rough stand-in for a random alloy.", "The distances are means over each shared site's 12 nearest atoms.", "Our list of phases has no other structure of this formula, so none was compared."], "structure": {"cell": {"a": 3.912}, "sites": [[{"Ta": 0.75, "Zr": 0.25}, "1a", 0, 0, 0], ["Ir", "3c", 0, 0.5, 0.5]], "relaxed_in": "r²SCAN", "starting_structure": "one between the relaxed TaIr3 and ZrIr3, both begun in the structure of TaIr3, which is a measured one from the Crystallography Open Database"}, "values": {"mixing_energy_meV_per_atom": -9.0, "interaction_parameter_eV_per_shared_site": -0.192, "formation_energy_eV_per_atom": -0.773, "density_g_per_cm3": 20.39, "volume_Å3_per_atom": 14.97, "volume_above_vegards_law_percent": 0.0, "mean_nearest_neighbour_distances_Å": {"Ta–Ir": 2.76, "Zr–Ir": 2.79}}, "ground_state": {"method": "r²SCAN", "program": "dft", "energy_above_hull_meV_per_atom": 0}, "notes_on_the_results": {"notes": ["Among measured and predicted phases the hull is of ZrTa2Ir9 (P4/mmm) and TaIr3 (Pm-3m), and lies 8 meV per atom below the end members in this structure, from which the mixing energy is taken. The alloy lies below that hull.", "The mixing energy takes the end members on their usual meshes, and would be −9.5 meV per atom with them on the cell's own k-points. In our tests on small cells of metals, the k-points left errors of up to 4 meV per atom in the mixing energy.", "The structure is the supercell's average, in TaIr3's symmetry, and the atoms lie up to 0.05 Å from its sites. A learned potential took the relaxation's first steps, and DFT finished it.", "The formation energy is relative to bcc Ta, ω-Zr (lower in r²SCAN than its usual form) and fcc Ir."]}, "run_times": {"this_property": ["r²SCAN single point, 17 runs: from 4 s (4 atoms, 9×9×9 k-mesh, light settings) to 14 s (8 atoms, 432 k-points, spin-polarised, light settings) on 4 vCPUs (AMD EPYC), summing to 1.8 min.", "r²SCAN single point (64 atoms, 5×5×5 k-mesh): 5.0 min on 16 vCPUs (AMD EPYC).", "r²SCAN relaxation, 4 runs (4 atoms, 4 steps): from 5 s (686 k-points) to 11 s (3,456 k-points) on 4 vCPUs (AMD EPYC), summing to 33 s.", "r²SCAN relaxation (64 atoms, 60 k-points, 4 steps): 5.5 min on 16 vCPUs (AMD EPYC).", "r²SCAN single point with band energies, 2 runs (4 atoms, 686 k-points, bands at 140 k-points): 5 to 6 s each on 4 vCPUs (AMD EPYC).", "r²SCAN single point with density of states (4 atoms, 2,916 k-points): 6 s on 4 vCPUs (AMD EPYC).", "r²SCAN+SOC single point with density of states (4 atoms, 2,916 k-points): 8 s on 16 vCPUs (AMD EPYC).", "The learned potential PET-MAD, first guess at the structure, which DFT may not use (4 atoms): 9 s on 4 vCPUs (Intel Xeon).", "The learned potential PET-MAD, relaxations of the shaken end members, with the choice of their supercell (64 atoms): 22 s on 4 vCPUs (Intel Xeon).", "icet and the learned potential PET-MAD, search for a special quasirandom structure, and its relaxation to start DFT from (64 atoms): 16 s on 4 vCPUs (Intel Xeon).", "Together these used 3.1 vCPU-hours.", "Of these, the runs added for a random alloy's supercell (methods run: r²SCAN, a learned potential) used 3.0 vCPU-hours.", "A calculation may also rest on runs that weren't added for it.", "Its runs, timed or not, include those on its pure end members."]}}